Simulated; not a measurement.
{"formula": "LaP", "space_group": "Fm-3m", "property": "relaxed structure and ground state", "method": {"name": "vdW-DF3-opt2", "program": "VASP 6.6.1", "in_general": "The crystal is relaxed with density functional theory in VASP, a plane-wave PAW code, using vdW-DF3-opt2, a nonlocal van der Waals functional, with spin. DFT starts from a learned potential's guess (PET-MAD or PET-OMat) where that lies near the starting structure, and from the starting structure too where the guess goes far. A few collinear magnetic orders are tried wherever a moment survives, and the relaxation keeps the starting symmetry unless such an order lowers it. All this is at 0 K, for perfectly ordered crystals, without zero-point energy, spin–orbit coupling or a Hubbard U. VASP gives the energies, forces and stresses, and our own optimiser moves the atoms and the cell, with the stress corrected for the finite cutoff."}, "values": {"volume_Å3_per_atom": 27.17, "density_g_per_cm3": 5.19, "formation_energy_eV_per_atom": -1.615, "band_gap_eV": 0.0, "magnetic_order": "none"}, "structure": {"cell": {"a": 6.013}, "sites": [["La", "4a", 0, 0, 0], ["P", "4b", 0.5, 0.5, 0.5]], "relaxed_in": "vdW-DF3-opt2", "starting_structure": "a measured one from the Crystallography Open Database", "before_relaxation": {"space_group": "Fm-3m", "cell": {"a": 6.025}, "sites": [["La", "4a", 0, 0, 0], ["P", "4b", 0.5, 0.5, 0.5]]}}, "measured": ["Measured at an unlisted temperature: a = 6.025 Å (Meng and Ren, Journal of Solid State Chemistry 95, 346, 1991; COD 1538844). The relaxed volume is 0.6% smaller."], "notes_on_the_results": {"notes": ["Relaxed LaP: space group Fm-3m, 2 atoms in the primitive cell, 27.17 Å³ per atom, 5.19 g/cm³", "Neighbours: La has 6 P at 3.01 Å [LaP₆ octahedron]. P has 6 La at 3.01 Å.", "Formation energy: −1.615 eV per atom, from double hcp La (space group P6_3/mmc) and black P (space group Cmce; measured enthalpies usually start from red P or else from white P, which lies higher).", "Magnetism: no moments. No lower state came from starting with parallel spins.", "Band gap (vdW-DF3-opt2): none, as the valence and conduction bands overlap, by at least 0.19 eV. The density of states at the Fermi level, averaged over about 0.1 eV, is 0.06 per eV per atom."]}, "run_times": {"this_calculation": ["VASP, vdW-DF3-opt2 single point, 3 runs (2 atoms, light settings): from 15 s (5×5×5 k-mesh, spin-polarised) to 21 s (9×9×9 k-mesh, spin-polarised) on 16 vCPUs (AMD EPYC), summing to 51 s.", "The learned potential PET-OMat, finite-difference Hessian to precondition DFT's relaxation, 2 runs (2 atoms): 5 s each on 4 vCPUs (AMD EPYC).", "VASP, vdW-DF3-opt2 relaxation, 2 runs (2 atoms): 31 s (1,024 k-points, 2 steps) and 61 s (2,000 k-points, 3 steps) on 16 vCPUs (AMD EPYC).", "VASP, vdW-DF3-opt2 single point with band energies (2 atoms, 9×9×9 k-mesh, bands at 328 k-points): 44 s on 16 vCPUs (AMD EPYC).", "Together these used 51 vCPU-minutes."]}}